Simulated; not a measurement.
{"formula": "LaMgGeF", "space_group": "P4/nmm", "property": "effective masses", "method": {"name": "r²SCAN without spin–orbit coupling or phonons, as the bare bands' conductivity masses, averaged over each edge's carriers at 300 K", "program": "The DFT code and BoltzTraP2 26.3.1", "known_error": "In our tests against HSE06 with spin–orbit coupling, r²SCAN's mean masses were 8% off for the electrons of 12 semiconductors and 13% off for the holes of nine, which were mostly too light."}, "notes": ["A carrier's mass is the harmonic mean over directions.", "The distance to the next band is the least at one k-point, among the states within 0.1 eV of the edge."], "caution": "The crystal's structure or ground state is in some doubt; see the notes after the results.", "values": {"electron_mass_mₑ": 0.32, "electron_masses_by_direction_mₑ": {"in the ab plane": 0.23, "along c": 1.5}, "electron_density_of_states_mass_mₑ": 0.42, "effective_density_of_conduction_states_at_300_K_per_cm3": 6.8e+18, "conduction_bottom_at": "Γ", "distance_to_the_next_conduction_band_eV": 0.35, "hole_mass_mₑ": 0.41, "hole_masses_by_direction_mₑ": {"in the ab plane": 0.28, "along c": 7.0}, "hole_density_of_states_mass_mₑ": 1.5, "effective_density_of_valence_states_at_300_K_per_cm3": 4.4e+19, "valence_top_at": "Γ", "distance_to_the_next_valence_band_eV": 0.0}, "structure": {"origin_choice": 2, "cell": {"a": 4.201, "c": 9.117}, "sites": [["La", "2c", 0.25, 0.25, 0.3327], ["Mg", "2a", 0.75, 0.25, 0], ["Ge", "2c", 0.25, 0.25, 0.8087], ["F", "2b", 0.75, 0.25, 0.5]], "relaxed_in": "r²SCAN", "starting_structure": "a calculated one from the Alexandria database"}, "ground_state": {"method": "r²SCAN", "program": "dft", "energy_above_hull_meV_per_atom": 4, "magnetic_order": "none"}, "notes_on_the_results": {"notes": ["Two bands meet at the valence top, to within 5 meV.", "The remaining notes are on the crystal's structure and ground state.", "In r²SCAN, a gap as narrow as this crystal's is often half the real one, or less."]}, "run_times": {"this_property": ["r²SCAN single point with band energies, 3 runs (8 atoms, 144 k-points): from 6 s (bands at 1 k-point) to 18 s (bands at 135 k-points) on 4 vCPUs (AMD EPYC), summing to 34 s.", "r²SCAN single point with band energies, 4 runs (8 atoms, 144 k-points): from 7 s (bands at 251 k-points) to 12 s (bands at 320 k-points) on 16 vCPUs (AMD EPYC), summing to 36 s.", "BoltzTraP2, band interpolation and Boltzmann transport (8 atoms, 5 bands, 595 irreducible k-points): 20 s on 4 vCPUs (AMD EPYC).", "Together these used 13 vCPU-minutes."]}}